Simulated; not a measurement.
{"film": "amorphous InGaZnO₄", "defect": "one added H", "series": "Added H atoms in amorphous InGaZnO₄, from site to site", "method": "Plane-wave PAW DFT in our DFT code, at the one k-point (¼, ¼, ¼) and at the film's own fixed lattice. r²SCAN found the structures, with the middle of a smooth cutoff at 330 eV in the searches and then at 540 eV. HSE06, DD-PBE0 and HISS are single points at those structures, at 510 eV. DD-PBE0 has 1/ε∞ = 0.276 of exact exchange, by the film's calculated ε∞, and HISS is a double range-separated hybrid. An even number of electrons was relaxed without spin, and then tested for a lower magnetic state in r²SCAN, but in the hybrids only at saddles with a narrow gap. \"HSE06, relaxed\" is no single point, but has each structure converged again in HSE06. At each charge DFT relaxed starting structures about the site, and for a full shell that stayed there a learned potential proposed more. The lowest form at the site was taken, which needn't be the lowest in the cell. Where hops were searched, it then settled, step by step, into any lower minimum that it reaches with its electrons kept, either over less than 0.2 eV or, if that minimum is no hop away, by a way no higher than its lowest hop. Values are for the settled form unless they say otherwise. H was searched throughout one sphere, of radius 3.5 Å about an O, so its forms lie at different places. At +1 it's a hydroxyl. At −1 it was searched as H⁻ on metal, and separately as a hydroxyl beside two electrons that metals trap within 4.2 Å of the H, and a level takes the lower of those in each method unless it says otherwise. That second search mostly began by drawing two metals together as the O between them made way. It had no learned potential, hops or settling, so how fast its form arises is unknown, and charge 0 wasn't started from it. A formation energy has the Fermi level at the conduction edge, counts O from ½O₂ and H from ½H₂ at rest, and has Kumagai and Oba's correction for a charge's images. A level (q/q′) is the Fermi level at which those charges tie. Levels are counted from the same method's conduction edge in the perfect cell, with its atoms at rest, so a negative one is in the gap and a positive one in the band. That edge is at Γ, from a 2×2×2 mesh. Electrons that spread over more than a quarter of the atoms are the band's, and give no value. Atoms' shares and charges, lengths and harmonic wavenumbers are r²SCAN's. A free energy adds the ideal gas and three modes for each atom that comes or goes, and no other change in the film's vibrations or edges. To see whether the glass itself had relaxed, each full shell's form was undone, with any missing O put back in the best of up to 25 holes. A form one hop away wasn't, and may include such a gain. It's the end of one of the lowest few hops, and others may end lower. In, Ga and Zn count as bonded to O within 2.65, 2.35 and 2.5 Å, and to H within 2.45, 2.2 and 2.25. A bond to O is broken or made if it passes that by 0.15 Å on both sides. Coordinates are in Å from the O, the vacant site, the H or the middle of two H.", "film's_making": "The film is modelled by 8 cubic, periodic and stoichiometric cells of 168 atoms, with no surface and no hydrogen of their own. A learned potential cooled each from a melt, at 10 K/ps from 1,900 to 700 K, at no pressure. r²SCAN relaxed the cells to zero pressure, though a cube keeps a shear stress of about 1 GPa, and aged them: it put a vacancy (neutral, and +2) or a proton at each O, or a hydride beside each metal atom, relaxed, undid that and relaxed again, and kept any form that was over 0.04 eV lower with no O–O or metal–metal bond. A wider search can still find lower ones. A sputtered or ALD film isn't made so, and its structure may differ.", "known_errors": "At 34 sites r²SCAN's search was repeated with twice the effort and another seed. Of their 60 forms, 49 kept their energy within 0.05 eV. Seven came out lower, by up to 0.4 eV (about 30% of r²SCAN's gap), and four higher, by up to 0.75. Forms in five compositions were relaxed again in cells eight times as large, in r²SCAN at the lower cutoff and with no new search. Some bare vacancies then gave their electrons to the band, and fell by 0.4 to 1.5 eV (30% of r²SCAN's gap or more), so the small cell can hold forms that a film wouldn't. They were all three neutral ones whose filled level lay within 0.3 eV of the conduction edge, three of 13 from there to 0.7, and seven of nine at +1 within 0.6, but none of 13 deeper forms. With electrons kept at the defect, 39 levels moved by 0.05 eV (root mean square; 4% of that gap), and 81 formation energies by 0.06, but 20 others, in which more than five atoms move over 0.5 Å, by 0.18 (15%). At the same structures, 16 r²SCAN levels differed in VASP by 0.04 eV, and 40 formation energies by 0.07 (root mean squares; 3 and 5% of the gap). From each method's conduction edge, 29 levels lay on average 0.57 eV higher in r²SCAN than in the RPA with G₀W₀'s edge, and 0.40 higher in HSE06 (19 and 14% of G₀W₀'s gap). DD-PBE0's and HISS's differed from the RPA's by 2 and 5% of it (root mean squares), though their gaps are 17% wider. Those tests were made before the hydroxyl was searched at −1. With about twice the starts its energy stayed within 0.05 eV at 17 of 24 sites, fell at six, by up to 0.3 eV (about 25% of r²SCAN's gap), and rose at one, by 0.4. A site then also starts from the whole cell's other minima, which lowered about one in eight, by a median of 0.3 eV and up to 1.2. Others may be missed by as much. In cells eight times as large, 20 forms with two electrons trapped beside one H were relaxed again too. Five of the nine whose filled level lay over r²SCAN's conduction edge or within 0.3 eV of it gave them to the band, but none of 11 deeper ones. With their electrons kept, their levels moved by 0.05 eV (root mean square; 3% of r²SCAN's gap). With the hydroxyl, 13 r²SCAN levels differed in VASP by 0.02 eV (2% of the gap), and 11 lay on average 0.57 eV over the RPA's, HSE06's 0.36 over, DD-PBE0's 0.04 under and HISS's 0.06 over (19, 12, 1 and 2% of G₀W₀'s gap). The correction for images puts its whole charge at the H, which by a model of two point charges lowers its level by about 0.02 eV.", "lab_check": "We found no measured thermodynamic level or formation energy of this defect in an amorphous film, so those and their trends with composition are unchecked. r²SCAN and HSE06 make H a shallow donor in crystalline ZnO, In₂O₃ and β-Ga₂O₃, as H or muonium is observed to be, while DD-PBE0 and HISS put its (+1/−1) level 0.3 eV under β-Ga₂O₃'s conduction edge. In dense amorphous InGaZnO₄ each method makes the lowest H⁺ stabler than the lowest H⁻ up to the conduction edge, in all eight cells, and in HSE06 no neutral atom was stable at any of 58 sites, as measured carriers and muons imply. A hydroxyl beside two trapped electrons, which was searched after that check, is stabler than the cell's lowest H⁺ at the edge in one of them in DD-PBE0 and HISS, and in none in r²SCAN or HSE06. With no bar set, H⁻'s filled level there (at the 50 or so sites where it stood out from the valence band) was on average 27% shallower in HSE06 than a measured state that grows with H but may be OH's, and 3 to 6% deeper in HISS and DD-PBE0. Five of hydrogen's harmonic wavenumbers in crystalline ZnO and In₂O₃ were 5.3% from measured ones in r²SCAN (root mean square, with the stretches' anharmonicity taken out), which just misses our bar of 5%. HSE06's gap of amorphous InGaZnO₄ is 21% under measured ones, and DD-PBE0's and HISS's are 8 to 9% over.", "cell": {"atoms": "In24 Ga24 Zn24 O96", "side_Å": 12.96, "film's_density_g/cm³": 5.84}, "site": "cell 4, site 92, an O that was chosen at random, apart from its cell's others", "cell's_gap_eV": {"r²SCAN": 1.54, "HSE06": 2.65, "DD-PBE0": 3.6, "HISS": 3.55, "HSE06, relaxed": 2.73}, "calculated_static_permittivity_in_the_correction": 13.1, "charges": [{"charge": "+1", "starting_structures": "53, of which 13 went to another place or bonding", "hydrogen_is": "a hydroxyl", "hydrogen": [{"nearest_O_Å": 0.97, "next_O_Å": 2.75, "between_those_O_Å": 3.02, "nearest_O's_metals": "In at 2.18 Å (5 O), In at 2.23 Å (6 O), In at 2.52 Å (6 O)", "Bader_charge_e": 0.57}], "from_the_chosen_site_Å": 2.82, "film's_change": {"furthest_move": "O by 0.30 Å"}, "atoms_within_3.5_Å_xyz": "H 0.00 0.00 0.00; O 0.86 -0.03 0.45; In 0.83 1.85 1.55; In 1.15 -2.22 0.71; O -0.29 2.74 0.00; O -0.93 -2.42 0.99; O 1.36 -1.98 -1.40; In 2.38 -0.05 -1.56; O 0.48 0.61 -2.75; O -1.17 1.84 2.37; O -1.81 -1.55 -2.20; O -2.86 1.54 -0.31; O 2.33 1.96 -1.17; Ga -1.91 2.56 0.87; In 0.41 2.66 -1.95; In 0.05 -1.46 -3.07", "H's_wavenumbers_cm⁻¹": [3692, 973, 598], "formation_energy_eV": {"r²SCAN": -0.8, "HSE06": -0.57, "DD-PBE0": -0.17, "HISS": -0.19, "HSE06, relaxed": -0.54}, "of_which_the_images'_correction_in_r²SCAN_eV": 0.12, "to_add_for_a_free_energy_eV": {"for its H, against 0.05 bar of H₂": {"100 °C": 0.44}}}, {"charge": "0", "searched_without": "any start from the hydroxyl beside trapped electrons, which with one electron may be a form too, and the lowest", "starting_structures": "2, of which 1 gave electrons to the conduction band", "hydrogen_is": "H on metal", "hydrogen": [{"nearest_O_Å": 2.42, "its_metals": "Zn at 1.73 Å (4 O)", "Bader_charge_e": -0.08}], "from_the_chosen_site_Å": 4.07, "film's_change": {"furthest_move": "O by 0.14 Å"}, "formation_energy_eV": {"r²SCAN": 2.02, "HSE06": 2.31, "DD-PBE0": 2.32, "HISS": 2.38, "HSE06, relaxed": 2.28}}, {"charge": "−1", "searched_as": "H⁻ on metal", "starting_structures": "45, of which 7 went to another place or bonding and 3 gave electrons to the conduction band", "hydrogen_is": "H on metal", "hydrogen": [{"nearest_O_Å": 2.463, "its_metals": "Zn at 1.63 Å (3 O), Ga at 1.90 Å (4 O)", "Bader_charge_e": -0.45}], "from_the_chosen_site_Å": 3.62, "film's_change": {"furthest_move": "O by 1.25 Å", "move_over_0.5_Å": "2 O", "bonds_broken": "1 Zn–O", "bonds_made": "3 Zn–O"}, "atoms_within_3.5_Å_xyz": "H 0.00 0.00 0.00; Zn -1.13 -0.59 -1.01; Ga 0.75 1.75 -0.07; O -0.61 1.94 -1.39; O 1.69 1.24 1.46; Zn 0.41 -2.44 1.09; O -0.76 -2.61 -0.49; O -0.24 -1.44 2.52; Zn 1.05 0.07 2.82; O 2.32 1.81 -1.05; O -3.10 -0.93 -0.45; O -1.55 -0.83 -2.87; O -2.75 0.79 1.91", "H's_wavenumbers_cm⁻¹": [1528, 973, 458], "highest_filled_Kohn–Sham_level_with_over_8%_on_H,_where_near_or_over_the_valence_edge_eV": {"r²SCAN": -1.34, "HSE06": -2.38, "DD-PBE0": -3.31, "HISS": -3.22, "HSE06, relaxed": -2.4}, "formation_energy_eV": {"r²SCAN": 1.2, "HSE06": 1.02, "DD-PBE0": 0.62, "HISS": 0.7, "HSE06, relaxed": 0.99}, "of_which_the_images'_correction_in_r²SCAN_eV": 0.11, "a_lower_form_one_hop_away": {"hop": "H moves among the metals", "barrier_in_r²SCAN_eV": 0.4, "formation_energy_eV": {"r²SCAN": 1.11, "HSE06": 0.96, "DD-PBE0": 0.54, "HISS": 0.55, "HSE06, relaxed": 0.93}}, "to_add_for_a_free_energy_eV": {"for its H, against 0.05 bar of H₂": {"100 °C": 0.3}}}, {"charge": "−1", "searched_as": "a hydroxyl beside two trapped electrons", "starting_structures": "99, of which 51 gave electrons to the conduction band, 7 went to another place or bonding and 5 trapped their charge elsewhere in the film", "hydrogen_is": "a hydroxyl", "hydrogen": [{"nearest_O_Å": 0.97, "next_O_Å": 2.5, "between_those_O_Å": 2.84, "nearest_O's_metals": "Zn at 1.96 Å (4 O), Ga at 2.08 Å (5 O), Zn at 2.31 Å (5 O)", "Bader_charge_e": 0.57}], "trapped_electrons": {"of_the_highest_filled_level": "In with 3 O has 24% (and gains 0.84 e), In with 4 O has 12% (and gains 0.34 e)", "closest_of_those_metals": "In–In at 2.99 Å, against 3.85 in the perfect film"}, "from_the_chosen_site_Å": 2.9, "film's_change": {"furthest_move": "O by 3.59 Å", "move_over_0.5_Å": "4 O and 1 In", "bonds_broken": "4 In–O and 1 Zn–O", "bonds_made": "1 Ga–O and 5 Zn–O"}, "atoms_within_3.5_Å_xyz": "H 0.00 0.00 0.00; O -0.63 0.20 0.71; Zn -2.34 -0.18 -0.15; Ga -0.29 2.24 0.92; O 1.26 2.16 -0.11; Zn -0.70 -1.77 1.91; O -0.03 -1.72 -2.08; O 0.86 -2.53 1.00; O -1.71 2.37 -0.36; O -1.93 -2.19 0.42; In 2.63 -1.41 0.87; O 0.61 1.89 2.51; In 2.53 1.51 1.48; In -0.38 -3.23 -0.70; O -0.28 1.17 -3.10; O -2.73 -0.33 -2.01; Ga -1.09 2.47 -2.14", "H's_wavenumbers_cm⁻¹": [3682, 822, 736], "trapped_electrons'_Kohn–Sham_level_eV": {"r²SCAN": -0.97, "HSE06": -1.64, "DD-PBE0": -2.5, "HISS": -2.21, "HSE06, relaxed": -1.71}, "formation_energy_eV": {"r²SCAN": 0.87, "HSE06": 0.59, "DD-PBE0": 0.22, "HISS": 0.45, "HSE06, relaxed": 0.56}, "of_which_the_images'_correction_in_r²SCAN_eV": 0.06, "to_add_for_a_free_energy_eV": {"for its H, against 0.05 bar of H₂": {"100 °C": 0.44}}, "relaxed_at_+1,_in_r²SCAN_at_the_lower_cutoff": {"over_the_form_given_at_+1_eV": 1.5, "film's_furthest_atom_from_its_first_place_Å": 3.58}}], "level_(+1/−1)_from_the_conduction_edge_eV": {"r²SCAN": 0.84, "HSE06": 0.58, "DD-PBE0": 0.19, "HISS": 0.32, "HSE06, relaxed": 0.55}, "that_level_with_each_form_at_−1_eV": {"searched as H⁻ on metal": {"r²SCAN": 1.0, "HSE06": 0.8, "DD-PBE0": 0.39, "HISS": 0.45, "HSE06, relaxed": 0.76}, "searched as a hydroxyl beside two trapped electrons": {"r²SCAN": 0.84, "HSE06": 0.58, "DD-PBE0": 0.19, "HISS": 0.32, "HSE06, relaxed": 0.55}}, "that_level_with_the_lower_forms_one_hop_away_eV": {"r²SCAN": 0.84, "HSE06": 0.58, "DD-PBE0": 0.19, "HISS": 0.32, "HSE06, relaxed": 0.55}, "stable_charge_at_the_conduction_edge,_before_any_hop": {"r²SCAN": "+1", "HSE06": "+1", "DD-PBE0": "+1", "HISS": "+1", "HSE06, relaxed": "+1"}, "those_methods_agree_on_it": true, "notes": ["In the first form at −1, it settled outside the places or the bonding that were searched, and the values are for where it went.", "In the second form at −1, the film doesn't go back once the defect is undone, but in r²SCAN stays 1.61 eV over where it began."], "note_on_the_runs": "A run of rough relaxations has up to four, with the time of all and the steps of the longest.", "run_times": ["rough r²SCAN relaxations of a search, in our DFT code, 46 runs (168 to 169 atoms): 55 to 2,924 s each on 4 vCPUs (AMD EPYC, Intel Xeon).", "relaxations with a learned potential, and not DFT, 2 runs (169 atoms): 7 to 9 s each on one shared H100.", "rough r²SCAN relaxations of a search, in our DFT code, 13 runs (168 to 169 atoms): 53 to 306 s each on 8 vCPUs (AMD EPYC).", "r²SCAN relaxation and single point, in our DFT code, 5 runs (168 to 169 atoms): 209 to 477 s each on 8 vCPUs (AMD EPYC, Intel Xeon).", "single points in HSE06, DD-PBE0, HISS, with the search for lower states, in our DFT code, 3 runs (168 to 169 atoms): 37 to 51 s each on one H200.", "HSE06 relaxation and single point, in our DFT code, 3 runs (168 to 169 atoms): 25 to 41 s each on one H200.", "r²SCAN force constants by finite differences, in our DFT code, 3 runs (169 atoms): 209 to 460 s each on 8 vCPUs (AMD EPYC).", "single points in HSE06, DD-PBE0, HISS, with the search for lower states, in our DFT code, 2 runs (169 atoms): 56 to 114 s each on one H100.", "HSE06 relaxation and single point, in our DFT code, 2 runs (169 atoms): 32 to 43 s each on one H100.", "the molecule H₂ in each method, in our DFT code (2 atoms): 114 s on 8 vCPUs (AMD EPYC).", "r²SCAN relaxation and single point, in our DFT code (168 atoms): 13 s on one H200.", "single points in r²SCAN, HSE06, DD-PBE0, HISS, with the search for lower states, in our DFT code (168 atoms): 118 s on one H200.", "single points in HSE06, with the search for lower states, in our DFT code (168 atoms): 38 s on one H200."]}